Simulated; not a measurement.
{"formula": "Ti3V4Mo2", "space_group": "C2/m", "property": "electric field gradients and quadrupole couplings", "method": {"name": "r²SCAN", "program": "dft", "known_error": "In our tests on 74 crystals, none a known magnet or with a U, 83 quadrupole couplings lay typically 10% from the measured ones, but small ones can be far off, and in four salts with nearly degenerate d orbitals Fe's Mössbauer splittings were mostly 1.6 to 3 times too large."}, "notes": ["The gradients are for atoms at rest. Vzz is the tensor's principal value of largest size. A coupling is the size of eQVzz/h, for the isotope's tabulated quadrupole moment Q (Stone, IAEA, INDC(NDS)-0833, 2021). A site's number counts its element's sites in the structure's order.", "The gradients are those of the magnetic state, whose order, uneven filling of the orbitals or slight distortion can give a site a gradient or an asymmetry that the structure's symmetry forbids. Where it makes a site's atoms differ, the largest is given. An NQR line leaves out the hyperfine field of that order, which would split it.", "The remaining notes are on the crystal's structure and ground state.", "r²SCAN can give a metal moments that are too large, or that the real one lacks, and can choose the wrong order."], "caution": "Some of these results are doubtful; see the notes after them.", "structure": {"cell": {"a": 9.824, "b": 3.115, "c": 9.416, "beta": 109}, "sites": [["Ti", "2a", 0, 0, 0], ["Ti", "4i", 0.3389, 0, 0.4384], ["V", "4i", 0.0069, 0, 0.3189], ["V", "4i", 0.3223, 0, 0.1147], ["Mo", "4i", 0.3306, 0, 0.7803]], "relaxed_in": "r²SCAN", "starting_structure": "a calculated one from the Alexandria database"}, "values": {"sites": {"Ti1": {"Vzz_1e21_V_per_m2": -1.61, "asymmetry": 0.86, "isotope": "49Ti", "quadrupole_coupling_size_MHz": 9.61, "highest_NQR_line_MHz": 1.9}, "Ti2": {"Vzz_1e21_V_per_m2": -1.05, "asymmetry": 0.22, "isotope": "49Ti", "quadrupole_coupling_size_MHz": 6.25, "highest_NQR_line_MHz": 1.33}, "V1": {"Vzz_1e21_V_per_m2": 0.93, "asymmetry": 0.34, "Vzz_axis": "at 71° to its shortest bond (to Mo)", "isotope": "51V", "quadrupole_coupling_size_MHz": 1.17, "highest_NQR_line_MHz": 0.248}, "V2": {"Vzz_1e21_V_per_m2": 0.62, "asymmetry": 0.25, "Vzz_axis": "towards a neighbouring V", "isotope": "51V", "quadrupole_coupling_size_MHz": 0.783, "highest_NQR_line_MHz": 0.167}, "Mo": {"Vzz_1e21_V_per_m2": -2.54, "asymmetry": 0.91, "isotope": "95Mo", "quadrupole_coupling_size_MHz": 1.35, "highest_NQR_line_MHz": 0.362}}}, "ground_state": {"method": "r²SCAN", "program": "dft", "energy_above_hull_meV_per_atom": 32, "magnetic_order": "antiferromagnetic"}, "notes_on_the_results": {"notes": ["By Löwdin's projections, V1's d orbitals hold 3.93 electrons, and dxy + dx²−y² − (dxz + dyz)/2 − dz² is +0.02, with z along the axis of Vzz; V2's d orbitals hold 3.95 electrons, and dxy + dx²−y² − (dxz + dyz)/2 − dz² is +0.05, with z along the axis of Vzz. These counts move charge from anions to cations, so they compare only between sites with like neighbours, and to about 0.03 electron. A positive imbalance makes Vzz more positive, but uneven p orbitals, which aren't counted, often outweigh it.", "At Ti1, Ti2 and Mo, a coarser mesh of k-points may change the gradient by up to a quarter, or by 0.04 × 10²¹ V/m² where it is small.", "Where the asymmetry is near 1, Vzz's sign and axis say little.", "The remaining notes are on the crystal's structure and ground state.", "In its magnetic order, a distortion strains the crystal by up to 0.3%, which is averaged out in the structure that is given."]}, "run_times": {"this_property": ["r²SCAN single point with electric field gradients, 2 runs (18 atoms, spin-polarised): 2.1 min (360 k-points) and 4.5 min (780 k-points) on 16 vCPUs (AMD EPYC).", "r²SCAN single point (18 atoms, 400 k-points, spin-polarised): 3.1 min on 16 vCPUs (AMD EPYC).", "Together these used 2.6 vCPU-hours."]}}